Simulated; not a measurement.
{"formula": "LaY5Se6", "space_group": "C2/m", "property": "plasma frequency and Fermi velocity", "method": {"name": "r²SCAN", "program": "The DFT code and BoltzTraP2 26.3.1", "known_error": "In our tests on 28 metals, its plasma frequencies missed the measured ones by 13% in the median and were mostly too high, most of all in the magnets Fe and FeSn, at 1.7 and 2.6 times the measured."}, "notes": ["BoltzTraP2 interpolated the bands from 12008 irreducible k-points. The sums over the Fermi surface are at 300 K, without spin–orbit coupling. The plasma frequency is Drude's, unscreened. All electrons are taken to have one mean free path λ, which isn't calculated. Correlations that make electrons heavier are left out."], "structure": {"cell": {"a": 7.129, "b": 12.345, "c": 7.123, "beta": 109.49}, "sites": [["La", "2a", 0, 0, 0], ["Y", "2d", 0, 0.5, 0.5], ["Y", "4g", 0, 0.3334, 0], ["Y", "4h", 0, 0.1609, 0.5], ["Se", "4i", 0.2604, 0, 0.7471], ["Se", "8j", 0.2418, 0.3274, 0.7422]], "relaxed_in": "r²SCAN", "starting_structure": "a calculated one from the Alexandria database"}, "values": {"plasma_frequency_eV": 5.36, "rms_fermi_velocity_1e5_m_per_s": 7.16, "resistivity_times_mean_free_path_1e-16_ohm_m2": 13.0, "lowest_plasma_frequency_eV": 5.21, "highest_plasma_frequency_eV": 5.52, "resistivity_times_mean_free_path_along_best_axis_1e-16_ohm_m2": 12.5, "resistivity_times_mean_free_path_along_worst_axis_1e-16_ohm_m2": 13.6}, "ground_state": {"method": "r²SCAN", "program": "dft", "energy_above_hull_meV_per_atom": 8, "magnetic_order": "none"}, "notes_on_the_results": {"notes": ["The plasma frequency is 5.52 eV at 8° from [101], 5.35 at 8° from [10−1] and 5.21 along b, with a root mean square of 5.36. On their own k-mesh, these sums have 0.53 states per eV and atom at the Fermi level.", "The resistivity times λ is 12.5 × 10⁻¹⁶ Ω m² at 12° from [101], 13.1 at 12° from [10−1] and 13.6 along b, with a harmonic mean of 13.0."]}, "run_times": {"this_property": ["r²SCAN single point with band energies, 19 runs (12 atoms, 180 k-points): from 17 s (bands at 88 k-points) to 95 s (bands at 1,715 k-points) on 16 vCPUs (AMD EPYC), summing to 18 min.", "BoltzTraP2, band interpolation and Boltzmann transport, 4 runs (12 atoms): from 5 s (6 bands, 88 irreducible k-points) to 13 s (7 bands, 1,550 irreducible k-points) on 4 vCPUs (Intel Xeon), summing to 32 s.", "BoltzTraP2, band interpolation and Boltzmann transport, 2 runs (12 atoms, 7 bands): 38 s (4,057 irreducible k-points) and 7.8 min (12,008 irreducible k-points) on 32 vCPUs (AMD EPYC).", "Together these used 9.4 vCPU-hours."]}}